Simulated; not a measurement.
{"formula": "ZnS", "space_group": "P3m1", "property": "relaxed structure and formation energy", "method": {"name": "r²SCAN", "program": "dft", "known_error": "On compounds other than oxides and halides in our tests, it missed measured formation enthalpies by 0.06 eV per atom and volumes by 1.6% on average. Its competing phases and elements may have used any of our builds. Put on one zero, their energies agreed within 0.13 meV per atom in nine of ten, but about one magnetic run in fifty ended in another state."}, "notes": ["A learned potential took the relaxation's first steps, and DFT finished it. No distortion of lower symmetry was looked for, except any that an order of spins or orbitals brings, so the crystal may be unstable against one.", "The hull is built from a list of measured and predicted phases of these elements, in the same method. Most of those were relaxed by a learned potential and then loosely by DFT, which in a few left the potential's cell as it was.", "A label such as Zn1 counts that element's sites, in the structure's order.", "The formation energy is relative to hcp Zn and orthorhombic S₈.", "The gap in r²SCAN is typically 20 to 30% too narrow, by our tests."], "values": {"formation_energy_eV_per_atom": -0.981, "energy_above_hull_meV_per_atom": 0, "cohesive_energy_eV_per_atom": 3.19, "band_gap_eV": 2.71, "gap_is_direct": true, "least_direct_gap_eV": 2.71, "density_g_per_cm3": 4.13, "volume_Å3_per_atom": 19.57, "magnetic_order": "none", "dimensions_of_bonding": 3, "is_polar": true, "nearest_neighbours_Å": {"Zn–S": 2.33}, "neighbours": {"Zn1, Zn2, Zn3, Zn4, Zn5, Zn6, Zn7, Zn8, Zn9, Zn10, Zn11, Zn12, Zn13, Zn14, Zn15, Zn16, Zn17, Zn18, Zn19, Zn20, Zn21, Zn22, Zn23 and Zn24": "4 S at 2.33 to 2.34 Å [ZnS₄ tetrahedron]", "S1, S2, S3, S4, S5, S6, S7, S8, S9, S10, S11, S12, S13, S14, S15, S16, S17, S18, S19, S20, S21, S22, S23 and S24": "4 Zn at 2.33 to 2.34 Å"}, "shortest_distances_of_other_pairs_Å": {"Zn–Zn": 3.81}, "lowest_mixture_of_other_formulas": [{"formula": "ZnS2", "space_group": "Pa-3", "share_of_atoms": 0.75, "formation_energy_eV_per_atom": -0.51, "structure_is_from": "the Materials Project"}, {"formula": "Zn", "share_of_atoms": 0.25}], "energy_above_that_mixture_meV_per_atom": -599}, "measured": ["Measured on ZnS (sphalerite, F-43m): band gap 3.67 eV.", "Measured on ZnS (zinc blende, F-43m): band gap 3.68 eV (direct, bulk).", "Measured on ZnS (sphalerite, F-43m): band gap 3.54 eV (298 K).", "Measured on ZnS (sphalerite, F-43m): band gap 3.6 eV.", "Measured on ZnS (zincblende, F-43m): band gap 3.54 eV (300 K, direct).", "Measured on ZnS (F-43m): band gap 3.7 eV (295 K, optical transmission).", "Measured on ZnS (zincblende, F-43m): cohesive energy 3.11 eV per atom.", "Measured on ZnS (phase not stated): cohesive energy 143.4 kcal/mol.", "Measured on ZnS (sphalerite, F-43m): cohesive energy 3.17 eV per atom.", "Measured on ZnS (phase not stated): density 4.102 g/cm³.", "Measured on ZnS (wurtzite, P63mc): density 4.09 g/cm³ (natural mineral).", "Measured on ZnS (wurtzite, P63mc): density 4 g/cm³.", "Measured on ZnS (sphalerite, F-43m): formation enthalpy -205.98 kJ/mol (298.15 K).", "Measured on ZnS (sphalerite, F-43m): formation enthalpy -205.98 kJ/mol, or -1.0674 eV/atom (298.15 K).", "Measured on ZnS (phase not stated): formation enthalpy -48.5 kcal/mol (298 K).", "Measured on ZnS (8-layer polytype, P63mc): volume 19.71 Å³/atom (diffraction).", "Measured on ZnS (10-layer polytype, P63mc): volume 19.76 Å³/atom (diffraction).", "Measured on ZnS (4-layer polytype, P63mc): volume 19.81 Å³/atom (diffraction)."], "structure": {"cell": {"a": 3.81, "c": 74.709}, "sites": [["Zn", "1a", 0, 0, 0], ["Zn", "1a", 0, 0, 0.0834], ["Zn", "1a", 0, 0, 0.1668], ["Zn", "1a", 0, 0, 0.2502], ["Zn", "1a", 0, 0, 0.3752], ["Zn", "1a", 0, 0, 0.5002], ["Zn", "1a", 0, 0, 0.6252], ["Zn", "1a", 0, 0, 0.7501], ["Zn", "1a", 0, 0, 0.8751], ["Zn", "1b", "1/3", "2/3", 0.0417], ["Zn", "1b", "1/3", "2/3", 0.2085], ["Zn", "1b", "1/3", "2/3", 0.3335], ["Zn", "1b", "1/3", "2/3", 0.4169], ["Zn", "1b", "1/3", "2/3", 0.5419], ["Zn", "1b", "1/3", "2/3", 0.6668], ["Zn", "1b", "1/3", "2/3", 0.7918], ["Zn", "1b", "1/3", "2/3", 0.9167], ["Zn", "1c", "2/3", "1/3", 0.1251], ["Zn", "1c", "2/3", "1/3", 0.2919], ["Zn", "1c", "2/3", "1/3", 0.4586], ["Zn", "1c", "2/3", "1/3", 0.5835], ["Zn", "1c", "2/3", "1/3", 0.7085], ["Zn", "1c", "2/3", "1/3", 0.8334], ["Zn", "1c", "2/3", "1/3", 0.9584], ["S", "1a", 0, 0, 0.0522], ["S", "1a", 0, 0, 0.1356], ["S", "1a", 0, 0, 0.219], ["S", "1a", 0, 0, 0.3439], ["S", "1a", 0, 0, 0.469], ["S", "1a", 0, 0, 0.5939], ["S", "1a", 0, 0, 0.7189], ["S", "1a", 0, 0, 0.8438], ["S", "1a", 0, 0, 0.9688], ["S", "1b", "1/3", "2/3", 0.0104], ["S", "1b", "1/3", "2/3", 0.1772], ["S", "1b", "1/3", "2/3", 0.3023], ["S", "1b", "1/3", "2/3", 0.3857], ["S", "1b", "1/3", "2/3", 0.5106], ["S", "1b", "1/3", "2/3", 0.6356], ["S", "1b", "1/3", "2/3", 0.7605], ["S", "1b", "1/3", "2/3", 0.8855], ["S", "1c", "2/3", "1/3", 0.0938], ["S", "1c", "2/3", "1/3", 0.2606], ["S", "1c", "2/3", "1/3", 0.4273], ["S", "1c", "2/3", "1/3", 0.5523], ["S", "1c", "2/3", "1/3", 0.6772], ["S", "1c", "2/3", "1/3", 0.8022], ["S", "1c", "2/3", "1/3", 0.9271]], "relaxed_in": "r²SCAN", "before_relaxation": {"source": "a calculated one from the Materials Project", "space_group": "P3m1", "cell": {"a": 3.808, "c": 74.713}, "sites": [["Zn", "1a", 0, 0, 0], ["Zn", "1a", 0, 0, 0.0834], ["Zn", "1a", 0, 0, 0.1667], ["Zn", "1a", 0, 0, 0.25], ["Zn", "1a", 0, 0, 0.375], ["Zn", "1a", 0, 0, 0.5], ["Zn", "1a", 0, 0, 0.625], ["Zn", "1a", 0, 0, 0.75], ["Zn", "1a", 0, 0, 0.875], ["Zn", "1b", "1/3", "2/3", 0.0417], ["Zn", "1b", "1/3", "2/3", 0.2084], ["Zn", "1b", "1/3", "2/3", 0.3333], ["Zn", "1b", "1/3", "2/3", 0.4167], ["Zn", "1b", "1/3", "2/3", 0.5417], ["Zn", "1b", "1/3", "2/3", 0.6667], ["Zn", "1b", "1/3", "2/3", 0.7917], ["Zn", "1b", "1/3", "2/3", 0.9167], ["Zn", "1c", "2/3", "1/3", 0.125], ["Zn", "1c", "2/3", "1/3", 0.2917], ["Zn", "1c", "2/3", "1/3", 0.4584], ["Zn", "1c", "2/3", "1/3", 0.5834], ["Zn", "1c", "2/3", "1/3", 0.7084], ["Zn", "1c", "2/3", "1/3", 0.8334], ["Zn", "1c", "2/3", "1/3", 0.9584], ["S", "1a", 0, 0, 0.0522], ["S", "1a", 0, 0, 0.1355], ["S", "1a", 0, 0, 0.2188], ["S", "1a", 0, 0, 0.3438], ["S", "1a", 0, 0, 0.4688], ["S", "1a", 0, 0, 0.5938], ["S", "1a", 0, 0, 0.7188], ["S", "1a", 0, 0, 0.8438], ["S", "1a", 0, 0, 0.9688], ["S", "1b", "1/3", "2/3", 0.0104], ["S", "1b", "1/3", "2/3", 0.1771], ["S", "1b", "1/3", "2/3", 0.3021], ["S", "1b", "1/3", "2/3", 0.3855], ["S", "1b", "1/3", "2/3", 0.5105], ["S", "1b", "1/3", "2/3", 0.6355], ["S", "1b", "1/3", "2/3", 0.7605], ["S", "1b", "1/3", "2/3", 0.8855], ["S", "1c", "2/3", "1/3", 0.0938], ["S", "1c", "2/3", "1/3", 0.2605], ["S", "1c", "2/3", "1/3", 0.4271], ["S", "1c", "2/3", "1/3", 0.5521], ["S", "1c", "2/3", "1/3", 0.6771], ["S", "1c", "2/3", "1/3", 0.8021], ["S", "1c", "2/3", "1/3", 0.9271]]}}, "notes_on_the_results": {"notes": ["Through its 4 S, each Zn shares corners with 12 Zn (Zn–S–Zn 109 to 110°).", "Another structure of this formula, a measured one (COD 9000107) in space group F-43m, lies 1 meV per atom below the crystal, which counts as a tie, and has nearly the same volume.", "No moments survive from a start with parallel spins.", "The band gap is direct, at Γ."]}, "run_times": {"relaxation_and_ground_state": ["The learned potential PET-MAD, first guess at the structure, which DFT may not use (48 atoms): 11 s on 4 vCPUs (AMD EPYC).", "r²SCAN single point, 2 runs (48 atoms): 34 s (36 k-points, spin-polarised) and 63 s (100 k-points) on 16 vCPUs (Intel Xeon).", "r²SCAN relaxation (48 atoms, 36 k-points, 4 steps): 55 s on 16 vCPUs (Intel Xeon).", "r²SCAN single point with band energies, 2 runs (48 atoms, 36 k-points): 25 s (bands at 8 k-points) and 45 s (bands at 28 k-points) on 16 vCPUs (Intel Xeon).", "Together these used 60 vCPU-minutes."]}}